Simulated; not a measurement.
{"formula": "LaNiSi", "space_group": "I4_1md", "property": "pair of antisites", "of": {"defect": "Ni and Si on each other's sites", "charge": 0}, "method": {"name": "r²SCAN supercell, relaxed in a fixed cell", "program": "dft", "known_error": "It wasn't checked against measurement; in our tests larger cells changed it by up to 0.52 eV, and may change it by more where the two atoms aren't neighbours or leave their sites."}, "notes": ["Two nearby atoms of unlike elements, from among La, Ni and Si, were exchanged in a supercell of 54 atoms that repeats every 11.3 Å, and all atoms were relaxed in the fixed cell.", "The remaining notes are on the crystal's structure and ground state.", "A real form can lie above another if it is made at high pressure or temperature. DFT can also misrank two forms, as r²SCAN puts rutile above anatase, and hcp Co above bcc."], "caution": "The crystal's structure or ground state is in some doubt; see the notes after the results.", "structure": {"cell": {"a": 4.193, "c": 13.943}, "sites": [["La", "4a", 0, 0, 0], ["Ni", "4a", 0, 0, 0.4097], ["Si", "4a", 0, 0, 0.5793]], "relaxed_in": "r²SCAN", "starting_structure": "a calculated one from the Materials Project"}, "values": {"energy_to_exchange_two_nearby_atoms_eV": 0.76}, "ground_state": {"method": "r²SCAN", "program": "dft", "energy_above_hull_meV_per_atom": 26, "magnetic_order": "none"}, "notes_on_the_results": {"notes": ["The cheapest pair that stays exchanged is Ni–Si (2.38 Å), whose exchange takes 0.76 eV.", "The mean distance to the atoms that were nearest to each site goes from 2.37 to 2.39 Å with Si on Ni's site (2 Si and 1 Ni) and from 2.37 to 2.43 Å with Ni on Si's site (1 Si and 2 Ni, which end at 2.34 to 2.52 Å).", "A learned potential (PET-OMat) gave DFT its first guesses, and found no other low minimum by pushing the atoms around this pair, leaving aside any in which it goes back. Also relaxed: Ni–Si (2.36 Å), 0.02 eV higher; La–Ni (5.71 Å), 4.91 eV higher. La–Ni (3.22 Å), La–Ni (3.06 Å) and La–Ni (5.19 Å) don't count, since on relaxing one of the two atoms goes back to its own site. A further pair was relaxed only with that potential, which puts La–Si (3.16 Å) higher, though it can misrank them.", "The remaining notes are on the crystal's structure and ground state.", "The crystal lies 26 meV per atom above another structure of this formula, one from Alexandria in space group P2_13."]}, "run_times": {"this_property": ["The learned potential PET-OMat, relaxations of a supercell with an antisite pair, 2 runs (54 atoms): 48 s (5 defect positions) and 55 s (2 defect positions) on 16 vCPUs.", "r²SCAN relaxation in a fixed cell, 8 runs (54 atoms, 16 k-points): from 38 s (5 steps) to 5.2 min (19 steps) on 16 vCPUs (Intel Xeon), summing to 17 min.", "r²SCAN single point, 15 runs (54 atoms): from 45 s (16 k-points, spin-polarised) to 4.5 min (5×5×5 k-mesh) on 16 vCPUs, summing to 28 min.", "r²SCAN single point, 2 runs (6 atoms): 8 s (144 k-points) and 23 s (1,125 k-points) on 4 vCPUs (Intel Xeon).", "Together these used 13 vCPU-hours.", "Its runs, timed or not, include those on the perfect crystal."]}}